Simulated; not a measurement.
{"fragment": "SiH2CH2CHCH2", "formula": "SiC3H7", "face": "δ-Ni₂Si(100)", "about": "Part of a network of reactions for the thermal atomic layer deposition of Ni2Si on itself. The slab was cut from the crystal at rev-vdW-DF2's lattice (a = 5.016, b = 3.715, c = 7.040 Å), and is 6.9 Å thick, with its lowest 44% of atoms held and Ni outermost. In rev-vdW-DF2 it had the lowest surface energy, by only 1 to 3%, of 57 endings of 9 low-index faces that aren't polar, each in its smallest cell, at chemical potentials midway between those of the film's equilibria with its two neighbouring solids. In rev-vdW-DF2's tests of this slab with Cl, CO and an adatom, a finer k-mesh than the energies' moved an energy of adsorption by up to 0.007 eV (0.5%), a wider cell (where the site was the same) by 0.009 eV (0.7%), and more held layers by 0.07 eV (5.0%), where the percentages are of those energies' mean size. The film is taken to be this form of the crystal, though it may grow in another, or be amorphous.", "method": "Plane-wave PAW DFT. rev-vdW-DF2 made the structures and vibrations, from starts that learned potentials proposed, and r²SCAN+rVV10, optB88-vdW and RPBE are single points on those structures. optB88-vdW is close kin to rev-vdW-DF2, so their agreement shows little, and RPBE has no dispersion, so it binds large fragments too weakly. A star marks what is adsorbed. Each fragment is alone in its cell on a clean face, where a film that grows is crowded and rough. Energies are electronic, with no zero-point energy unless they say so. The slab is Ni48Si24, with its lowest 32 atoms held, in a cell of 1.05 nm² by 22.5 Å, with a dipole correction. Its k-mesh is 2×2 shifted for structures and 3×3 for energies, which are extrapolated from a Gaussian smearing of 0.2 eV. Each energy had a search for lower electronic states. rev-vdW-DF2's also tested for a magnet, and the other methods have spin only where it found one. Free molecules and solids were relaxed in rev-vdW-DF2 too, in cells and meshes of their own, and each method has one cutoff for them and the slab. Atoms count as bonded within 1.22 times the sum of their covalent radii plus 0.1 Å, and hollows of different stacking aren't told apart. Wavenumbers are with the slab held still, so by the reduced mass the stretch of a bond to one of its atoms is too low, by up to about half where that atom is much the lighter.", "search": "The learned potential PET-MAD relaxed 112 starts, which were made by docking it at random sites. It then tried 64 changes to the lowest. Another learned potential relaxed 144 more starts. DFT relaxed 5 of the proposed structures.", "known_errors": ["Against 9 binding energies of H, O and small molecules on Ru, Rh and Ir, derived from measurements, the mean absolute error was 0.33 eV (29% of the mean size) in rev-vdW-DF2, 0.49 (43%) in r²SCAN+rVV10, 0.33 (29%) in optB88-vdW and 0.29 (25%) in RPBE. In rev-vdW-DF2, all of them were too strong. RPBE's error is mostly that of NH₃ and two alkanes, which it binds too weakly or not at all. In rev-vdW-DF2, 7 differences between them of over 0.2 eV (0.61 on average) were 25% off, and 100% had the right sign. So rev-vdW-DF2 missed our pass mark (0.2 eV and 25%, with differences under 50% off and 85% right in sign). Trends between faces are barely tested. No measured case had a halogen, a precursor or a large ligand, or was on Mo or a compound.", "A random 75 early fragments were searched again, about three times as hard and from another seed. In rev-vdW-DF2 that found a state over 0.1 eV lower (3% of a mean formation energy) in 6 of them, by at most 0.8 eV. The larger ones among them had had about 50 to 65 starts on PET-MAD, where later ones have 112."], "first_starts_that_became_something_else_on_PET-MAD": {"SiHCH2CHCH2* + H*": 4, "CH2CHCH2* + SiH2*": 4}, "formation_energy_eV": {"reaction": "3 CH4(g) + SiH4(g) → SiH2CH2CHCH2* + 4.5 H2(g)", "rev-vdW-DF2": 0.27, "r²SCAN+rVV10": 0.29, "optB88-vdW": 0.47, "RPBE": 1.73, "range": "1.46 eV, 212% of their mean size (0.20 eV without RPBE)", "signs": "agree"}, "in_rev-vdW-DF2": {"bonded": "C to 1 Ni (×2); Si to 3 Ni and 2 Si; H to 1 Ni (×2)", "bonds_to_the_slab_Å": {"C1–Ni(s)": [2.03], "C4–Ni(s)": [2.14], "Si9–Ni(s)": [2.25, 2.29, 2.38], "Si9–Si(s)": [2.84, 2.9], "H10–Ni(s)": [1.66], "H11–Ni(s)": [1.64]}, "own_bonds_Å": {"C1–C4": 1.42, "C4–C6": 1.51, "C6–Si9": 1.91, "Si9–H10": 1.65, "Si9–H11": 1.66}, "bader_charge_e": 0.03, "bader_charges_e": {"C1": -0.14, "C4": -0.12, "C6": -0.65, "Si9": 1.81}, "work_function_eV": {"clean": 4.95, "with_it": 4.41}, "d_band_centre_of_the_bonded_atoms_when_clean_eV": -1.55, "largest_move_of_a_slab_atom_Å": 0.66, "wavenumbers_cm-1": "95 151 165 231 249 289 353 386 430 529 585 682 698 745 880 894 930 1022 1050 1117 1149 1175 1206 1347 1371 1445 1478 1494 2903 2951 3007 3014 3098", "poses_and_their_eV_above_it_on_the_structures_mesh": [["C to 1 Ni (×2); Si to 3 Ni and 2 Si; H to 1 Ni (×2)", 0.0], ["C to 1 Ni (×2); Si to 2 Ni and 1 Si; H to 1 Ni", 0.18], ["C to 1 Ni (×2); Si to 3 Ni and 2 Si; H to 1 Ni (×2)", 0.37], ["C to 1 Ni (×2); C to 2 Ni; Si to 3 Ni and 2 Si; H to 1 Ni", 0.47]], "structure_Å": "C1 0.00 0.00 1.98; H2 0.23 -1.02 2.28; H3 -0.96 0.39 2.32; C4 1.07 0.91 1.77; H5 0.84 1.97 1.92; C6 2.51 0.53 2.02; H7 2.67 -0.55 1.81; H8 2.73 0.68 3.10; Si9 3.78 1.55 1.02; H10 5.29 1.33 1.63; H11 3.55 3.10 1.57; Ni(s) 0.11 0.27 -0.04; Ni(s) 3.75 1.45 -1.35; Si(s) 1.55 1.91 -0.71; Si(s) 4.34 -0.71 -0.71; Ni(s) 3.17 3.48 0.03; Ni(s) 5.78 0.97 0.08"}, "run_times": ["a search for a fragment's poses with the learned potential PET-MAD (83 atoms): 444 s on 16 vCPUs (AMD EPYC).", "relaxations with a learned potential, and not DFT (83 atoms): 21 s on one shared H100.", "rev-vdW-DF2 relaxation of a slab, 6 runs (72 to 83 atoms): 23 to 187 s each on 16 vCPUs (AMD EPYC, Intel Xeon).", "rev-vdW-DF2 single point on a slab, with a search for lower electronic states, 3 runs (72 to 83 atoms): 21 to 266 s each on 16 vCPUs (AMD EPYC).", "r²SCAN+rVV10 single point on a slab, with a search for lower electronic states, 2 runs (72 to 83 atoms): 89 to 109 s each on 16 vCPUs (AMD EPYC).", "optB88-vdW single point on a slab, with a search for lower electronic states, 2 runs (72 to 83 atoms): 32 to 82 s each on 16 vCPUs (AMD EPYC, Intel Xeon).", "RPBE single point on a slab, with a search for lower electronic states, 2 runs (72 to 83 atoms): 26 to 45 s each on 16 vCPUs (AMD EPYC, Intel Xeon).", "rev-vdW-DF2 force constants of an adsorbate by finite differences in the DFT code, 2 runs (83 atoms): 351 to 733 s each on 16 vCPUs (AMD EPYC, Intel Xeon)."]}